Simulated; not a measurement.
{"title": "A matched pair for the selective deposition of HfO₂: Hf(NEtMe)₄, with no inhibitor, on O-covered Mo and on SiO₂", "precursor": "Hf(NEtMe)₄ [tetrakis(ethylmethylamido)hafnium]", "series": ["Selective deposition: Hf(NEtMe)₄ [tetrakis(ethylmethylamido)hafnium], with no inhibitor, on two surfaces. The first is each member in turn, and the second is amorphous SiO₂ with 4.1 OH per nm²", "Selective deposition: each precursor, with no inhibitor, on two surfaces. The first is Mo(110), with half a layer of O in threefold hollows (2×1), and the second is amorphous SiO₂ with 4.1 OH per nm²"], "method": "Plane-wave PAW DFT, on periodic slabs. Learned potentials quenched any glass and proposed the poses and paths, and r²SCAN+rVV10 refined the lowest, so it gives the structures, bond lengths and charges. The other functionals' energies are single points on those structures, with hybrids only where the slab has a gap. A lower pose or path may exist, and only a few sorts of first reaction were searched.", "known_errors": "Such calculations failed our test of whether they predict a measured selectivity. A kinetic rule, which we fixed beforehand, turned their energies into a call of growth on one surface, on the other, or with no selectivity. It was right for 22 of 50 published cases (44%), where always saying “no selectivity” is right for 25. Of the 25 selective cases it got 6 and had 3 backwards, and it called 9 of the other 25 selective. Where all the functionals agreed it was right for 19 of 38. On 24 further cases it got 11, as does that same guess. This tests the slabs, the energies and that rule together, and says nothing of any one energy's accuracy. The simpler comparisons of rates that are given here weren't tested themselves, and neither they nor the methods' agreement should be read as a forecast of whether or where a film grows. Each surface is one small, ideal patch, which is taken to stay as it is. A rate is that of the most reactive site that was found, however scarce, so a face with few such sites can seem as reactive as one with many. Steps, grain boundaries, dirt, later reactions, the precursor's decomposition in the gas and the growth of nuclei are left out, so a ratio of first steps' rates isn't a film's selectivity. This method's transition states missed our check against measurements: r²SCAN+rVV10 put 18 of 19, mostly of small molecules on silicon and metals, lower against the gas than experiments do, and was off by 0.38 eV on average (76% of their mean size, or 3.7 decades in a rate at 250 °C), and rev-vdW-DF2 by 0.30 eV (59%). A second check judged r²SCAN+rVV10's mean errors by pass marks that we fixed beforehand. Its measurements are mostly of small molecules, and its desorptions mostly of weakly bound ones, near 200 K. The 55 free-energy barriers to desorption from metals were 22% off, mostly too high, which passes, but is no better than guessing one value for all (rev-vdW-DF2 was 30% off, mostly too low, and misses). Without Au and Ag r²SCAN+rVV10's error is 32%, which would miss. The 31 on bare oxides and graphite were 18% off, which passes (rev-vdW-DF2 was 29% off, and misses). The 20 prefactors of desorption were 1.5 decades off, mostly too high, which only just passes, but is no better than guessing one value for all. The 16 free-energy barriers to a first reaction on metals were 26% off, mostly too low, which misses (rev-vdW-DF2 was 26% off, mostly too low, and misses). The 14 free-energy barriers to a layer's decomposition on metals were 51% off, mostly too high, which misses, and is no better than guessing one value for all (rev-vdW-DF2 was 50% off, and misses). The worst was four times too high, in a perfect layer that left its fragments no free site, and 3 more layers gave no value. The 10 chances that a precursor reacts at a collision were 4.2 decades off, too high in 8, which misses, and is no better than guessing one value for all (rev-vdW-DF2 was 4.0 decades off, too high in 8, and misses). About half of those references are our estimates from the dose that saturates a face, whereas the calculation is for its best site. The 12 chances that H₂ or CH₄ reacts at a collision with a metal were 1.6 decades off, too high in 12, which passes (rev-vdW-DF2 was 1.0 decades off, too high in 10, and passes). The 43 full layers' densities were 27% off, which misses. On metals the outcome was right for 42 of 43 molecules that react on heating, and 18 of 27 that leave whole, which misses. Another 5 of its slowest cases hadn't ended. No rate was checked for a precursor of Mo, Ru or Hf, on a native oxide, or for any precursor on a layer. The SiO₂ slab isn't in its lowest form. The values here count from the slab as it was prepared, unless they say otherwise.", "definitions": "Energies are electronic ones, in eV, with no zero-point term. A binding energy, a top and a reaction energy count from the surface and the molecule apart, and are negative where they lie lower. A reaction's top is its highest saddle, or what stands in for one, and its products may lie higher still. Its barrier is that top above the whole molecule's bound state, as it's given. No barrier was searched between that state and the gas or a path's start, so the desorption barrier is taken as the binding's size. A reaction's values are those of the site where its path was followed, and its product may lie lower at another. A table of the fastest reaction's rates takes each method's own fastest at each temperature. A star marks what is bound to the surface, and ·H a molecule or ligand that has taken up a hydrogen.", "rates": {"about": "Rates are by transition-state theory, from each named method's energies on r²SCAN+rVV10's structures, with a value for each temperature. The spread is the range of the methods' logarithms. rev-vdW-DF2 and optB88-vdW are close kin, so their agreement shows little. Gases are ideal, with their translation, rigid rotation, symmetry number and spin. Calculated vibrations are r²SCAN+rVV10's harmonic ones, of the whole molecule and of the surface's light atoms that it engages. A small imaginary one counts as real, and any under 50 cm⁻¹ is raised to that. Estimated vibrations come from a rule of ours, which turns a gas's rigid motions into soft vibrations and is fitted to calculated ones, so their prefactors are only typical ones. On 919 calculated states, most of them outside that fit, it misses the free energy's thermal part by 12% on average (about 13-fold in a rate at 280 °C), and by far more with bulky ligands, so it's shifted to match a like calculated state where there is one. Every site is taken to cover 0.2 nm², to match the calculated one, to ignore its neighbours and to trap each molecule that strikes it while it's empty. Desorption follows from that by detailed balance. “At once” marks a constant over kT/h, about 10¹³ s⁻¹, where this theory fails and no spread is given. A reaction's rate is how fast an unreacted site is converted for good, if that were its only reaction. A product can fall back until its by-product leaves, or until a further step uses it up, which is assumed to take a second. Only the time that a site spends unreacted is counted, so a rate can exceed that step's. A reaction with no barrier, whose product lies below the bound molecule, is taken straight from the gas, with no wait as that molecule, so its rate is an upper limit. An H atom that splits off an arriving molecule on a metal is assumed not to return. The rate includes the wait for a molecule, so it can't exceed the collisions, and methods that all reach that limit may still differ on the barrier. Tunnelling, other conformers and a weakly bound molecule's free gliding are left out, so the spread isn't the whole error. These are single steps on an ideal face, and not rates of growth.", "celsius": [150, 250, 350], "pressures_Pa": {"precursor": 10}}, "surfaces": {"O-covered Mo": {"is": "Mo(110), with half a layer of O in threefold hollows (2×1)", "note": "The pattern of O is borrowed from W(110).", "work_function_eV": {"r²SCAN+rVV10": 5.17}}, "SiO₂": {"is": "amorphous SiO₂ with 4.1 OH per nm²", "note": "This is one patch of 1.5 nm² of one glass, whose sites differ from each other and from other patches'. It has strained small rings, and hollows about 5 Å deep.", "slab's_band_edges_from_the_vacuum_eV": {"r²SCAN+rVV10": {"highest_filled": -8.15, "lowest_empty": -1.93}, "HSE06-D3(BJ)": {"highest_filled": -9.09, "lowest_empty": -1.75}}}}, "precursor_on_the_clean_surfaces": {"O-covered Mo": {"cell": "1.12 nm², 72 atoms before the gas, 3×3 k-points and 540 eV", "doubts": ["Some of these results are doubtful; see the notes after them."], "whole_molecule": {"held_by": "2 bonds between its Hf and the face's O, 2 bonds between its Hf and the face's Mo and 3 bonds between its N and the face's Mo", "shortest_distances_Å": {"its Hf to the face's O": 2.21, "its Hf to the face's Mo": 3.14, "its N to the face's Mo": 2.34}, "its_most_stretched_bond": "Hf–N, by 21%", "bader_charge_of_the_bound_molecule_e": 0.31, "binding_energy_eV": {"r²SCAN+rVV10": -3.12, "rev-vdW-DF2": -2.53, "optB88-vdW": -2.88, "spread": "0.59 eV (19%)"}, "vibrations": "calculated", "desorption": {"log10_prefactor_per_second_at_250_C": 23.7, "log10_rate_constant_per_second": {"r²SCAN+rVV10": [-11.4, -4.7, -0.1], "rev-vdW-DF2": [-4.4, 1.0, 4.6], "optB88-vdW": [-8.5, -2.3, 1.8], "spread": [7.0, 5.7, 4.7]}}}, "fastest_reaction_by_r²SCAN+rVV10_at_250_C": {"equation": "Hf(NEtMe)₄ → C₁₂H₃₁HfN₄* + H*, by C–H scission, on the face's metal atoms", "doubts": ["Some of these results are doubtful; see the notes after them."], "sort": "scission of one of its C–H bonds on the face's metal atoms", "lengths_at_its_top_Å": {"C–H, parting": 1.37}, "bader_charge_of_the_gas's_atoms_at_its_end_e": 0.42, "barrier_eV": {"r²SCAN+rVV10": 0.66, "rev-vdW-DF2": 0.56, "optB88-vdW": 0.54, "spread": "0.12 eV (18%)"}, "top_eV": {"r²SCAN+rVV10": -2.46, "rev-vdW-DF2": -1.97, "optB88-vdW": -2.33, "spread": "0.49 eV (20%)"}, "reaction_energy_eV": {"r²SCAN+rVV10": -2.83, "rev-vdW-DF2": -2.33, "optB88-vdW": -2.72, "spread": "0.50 eV (18%)"}, "vibrations": "calculated and estimated", "log10_prefactor_per_second_at_250_C": 13.3, "notes_on_the_results": {"doubts": ["By r²SCAN+rVV10 at 250 °C its H could return within a second, so its rate holds only if that H is carried off.", "On its path the molecule comes near its periodic image, so the values include that contact."]}}, "log10_rate_of_the_fastest_reaction_per_site_per_second": {"r²SCAN+rVV10": [4.1, 4.1, 4.0], "rev-vdW-DF2": [4.1, 4.1, 4.0], "optB88-vdW": [4.1, 4.1, 4.0], "spread": [0.0, 0.0, 0.0]}, "other_reactions": [{"equation": "Hf(NEtMe)₄ → Hf(NEtMe)₃* + NEtMe*", "doubts": ["Its top is the highest structure on the lowest way through all that DFT's search calculated, and may be no true saddle.", "Some of these results are doubtful; see the notes after them."], "r²SCAN+rVV10": {"top_eV": -3.08, "reaction_energy_eV": -3.14}, "notes_on_the_results": {"doubts": ["At 250 °C its product mostly falls back.", "On its path the molecule comes near its periodic image, so the values include that contact."]}}], "notes_on_the_results": {"doubts": ["The bound molecule comes within 2.7 Å of its periodic image, so its energy includes that contact.", "The bound molecule has a bond far longer than in the gas (Hf–N, by 21%), so it's only loosely called whole."]}}, "SiO₂": {"cell": "1.45 nm², 101 atoms before the gas, 1×1 k-points and 540 eV", "whole_molecule": {"held_by": "1 bond between its N and the face's Si, 1 bond between its Hf and the face's O and 1 hydrogen bond between its N and the face's H", "shortest_distances_Å": {"its N to the face's Si": 1.88, "its Hf to the face's O": 2.26, "its N to the face's H": 1.71}, "its_most_stretched_bond": "Hf–N, by 10%", "bader_charge_of_the_bound_molecule_e": 0.15, "binding_energy_eV": {"r²SCAN+rVV10": -1.71, "rev-vdW-DF2": -1.52, "optB88-vdW": -1.96, "HSE06-D3(BJ)": -1.72, "ωB97M-V": -1.78, "spread": "0.44 eV (26%)"}, "vibrations": "calculated", "desorption": {"log10_prefactor_per_second_at_250_C": 22.7, "log10_rate_constant_per_second": {"r²SCAN+rVV10": [4.2, 7.7, 10.1], "rev-vdW-DF2": [6.4, 9.5, 11.6], "optB88-vdW": [1.2, 5.3, 8.1], "HSE06-D3(BJ)": [4.0, 7.6, 10.0], "ωB97M-V": [3.2, 7.0, 9.5], "spread": [5.2, 4.2, 3.5]}}}, "fastest_reaction_by_r²SCAN+rVV10_at_250_C": {"equation": "O–H* + Hf(NEtMe)₄ → O–Hf(NEtMe)₃* + HNEtMe, with further changes of bonds", "doubts": ["Some of these results are doubtful; see the notes after them."], "sort": "exchange of its NEtMe with the face's O–H", "reaction_energy_with_the_by_product_in_the_gas_eV": {"r²SCAN+rVV10": -2.05, "rev-vdW-DF2": -2.0, "optB88-vdW": -2.23, "HSE06-D3(BJ)": -2.17, "ωB97M-V": -2.01, "spread": "0.23 eV (11%)"}, "desorption_barrier_of_the_by_product_eV": {"r²SCAN+rVV10": 1.4, "rev-vdW-DF2": 1.27, "optB88-vdW": 1.49, "HSE06-D3(BJ)": 1.35, "ωB97M-V": 1.51, "spread": "0.24 eV (17%)"}, "vibrations": "calculated", "notes_on_the_results": {"doubts": ["No barrier was found on the path to its product, so its rate is an upper limit.", "Bonds other than its own changed too, and the energies include that."]}}, "log10_rate_of_the_fastest_reaction_per_site_per_second": {"r²SCAN+rVV10": [4.1, 4.1, 4.0], "rev-vdW-DF2": [4.1, 4.1, 4.0], "optB88-vdW": [4.1, 4.1, 4.0], "HSE06-D3(BJ)": [4.1, 4.1, 4.0], "ωB97M-V": [4.1, 4.1, 4.0], "spread": [0.0, 0.0, 0.0]}}}, "comparison": {"about": "These are calculated steps on ideal slabs, and no forecast of whether or where a film grows, even where the methods agree. A rule that we built on such steps called 22 of 50 published cases of selective deposition rightly (44%), where always saying “no selectivity” gets 25. What follows comes from the same states as the rates above. The precursor's uptake is how often an empty site gains it for at least a second. Where the bound molecule stays that long, every collision is assumed to count, less any that a calculated saddle before that state turns back. Otherwise it's the collisions times the chance of its likeliest reaction that leaves its central atom there. It has a range where a product can fall back or carry that atom off, or where the whole molecule, if it ignored its neighbours, would fill most sites but leaves within a second, as the further step that uses that state up takes a second or no time. Where r²SCAN+rVV10 has a by-product leave within that second, its calculated exit is the further step, and gives no range.", "log10_of_the_precursor's_uptake_on_O-covered Mo_over_that_on_SiO₂": {"r²SCAN+rVV10": [0.0, 0.0, 0.0], "rev-vdW-DF2": [0.0, 0.0, 0.0], "optB88-vdW": [0.0, 0.0, 0.0], "spread": [0.0, 0.0, 0.0]}, "at_250_C": "By r²SCAN+rVV10, on O-covered Mo the precursor binds by 3.1 eV and stays, and is assumed to be taken up at every collision, which is an upper limit, as any barrier on its way in is left out. On O-covered Mo its bound state already has a bond far longer than in the gas, and so is partly reacted. On SiO₂ the precursor is taken up by reacting (O–H* + Hf(NEtMe)₄ → O–Hf(NEtMe)₃* + HNEtMe, with further changes of bonds), at about 10^4 s⁻¹. On SiO₂ DFT didn't search for a barrier on the way to that path's start, so the rate may be too high. Its calculated uptake is within tenfold on the two by all 3 methods. It's over 1 s⁻¹ on both by all 3 methods."}, "run_times": {"about": "Measured hours of all the calculations that this pair draws on, most of which other records share. A card is a GPU.", "programs": ["dft", "dft", "PET-MAD-S 1.6.0", "dft-python", "simple-dftd3 1.7"], "r²SCAN+rVV10": {"core_hours": 1565.8}, "rev-vdW-DF2": {"core_hours": 31.68}, "optB88-vdW": {"core_hours": 54.72}, "HSE06-D3(BJ)": {"core_hours": 1.03, "card_hours": 0.02}, "ωB97M-V": {"core_hours": 5.09, "card_hours": 0.04}, "searches, and other runs": {"core_hours": 166.42, "card_hours": 0.05}}}